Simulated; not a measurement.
{"formula": "Sr6RhPd", "space_group": "Amm2", "property": "one free layer's structure and bands, and the energy to peel it off the crystal", "method": {"name": "r²SCAN+rVV10", "program": "dft", "known_error": "In our tests its exfoliation energies lay within the wide scatter of measurements for three crystals and 35% under the one measurement for a fourth, and of gapless layers only graphene has been compared, whose work function it put 0.3 eV too low."}, "notes": ["The layer's values leave out spin–orbit coupling.", "The layer was relaxed with about 14 Å of vacuum between its images, keeping its symmetry, and wasn't tested for distortions or unstable vibrations. Its cell is converged to about 0.3% by its stress, with any steps made between relaxations in fixed cells.", "The space group and the ground state are the bulk crystal's, as are the sizes of the errors in the later notes, though their warnings about the method hold for the layer too."], "caution": "Some of these results are doubtful; see the notes after them.", "structure": {"free_layer": {"layer_group_in_its_standard_setting": "pmm2", "cell": {"a": 4.262, "b": 10.215, "gamma": 90.0}, "columns": ["element", "x", "y", "height_Å"], "atoms": [["Sr", 0.0, 0.0, -2.241], ["Sr", 0.5, 0.3188, -1.397], ["Sr", 0.5, 0.6812, -1.397], ["Sr", 0.0, 0.1716, 1.302], ["Sr", 0.0, 0.8284, 1.302], ["Sr", 0.5, 0.5, 2.241], ["Rh", 0.5, 0.0, -0.199], ["Pd", 0.0, 0.5, 0.115]], "relaxed_in": "r²SCAN+rVV10"}, "bulk_crystal": {"cell": {"a": 10.215, "b": 4.262, "c": 13.826}, "sites": [["Sr", "2a", 0, 0, 0], ["Sr", "2b", 0.5, 0, 0.1754], ["Sr", "4c", 0.1727, 0, 0.7406], ["Sr", "4c", 0.316, 0, 0.4413], ["Rh", "2a", 0, 0, 0.3482], ["Pd", "2b", 0.5, 0, 0.8357]], "relaxed_in": "r²SCAN+rVV10", "starting_structure": "a calculated one from the Open Quantum Materials Database"}}, "values": {"exfoliation_energy_meV_per_Å2": 48.8, "exfoliation_energy_meV_per_atom": 265, "layer_band_gap_eV": 0.0, "layer_states_at_fermi_level_per_eV_per_atom": 0.55, "layer_work_function_eV": 2.81, "layer_magnetic_order": "none", "layer_thickness_between_outermost_nuclei_Å": 4.48, "layer_strain_when_freed_percent": 0.0, "layer_spacing_in_the_crystal_Å": 6.91, "shortest_contact_between_layers_Å": 4.31}, "ground_state": {"method": "r²SCAN+rVV10", "program": "dft", "energy_above_hull_meV_per_atom": 17, "magnetic_order": "none"}, "notes_on_the_results": {"notes": ["Those differ slightly, which adds to the error of any difference between the runs, and can by itself fail a check.", "The shortest contact between the crystal's layers is Sr–Sr, which may be partly a chemical bond, unlike those in the van der Waals crystals of our tests."]}, "run_times": {"this_property": ["r²SCAN+rVV10 single point, 10 runs (8 atoms, 780 k-points): 33 to 63 s each on 16 vCPUs (AMD EPYC), summing to 7.4 min.", "r²SCAN+rVV10 single point, 2 runs (8 atoms, 78 k-points, cell with vacuum): 97 s to 1.9 min each on 4 vCPUs (AMD EPYC).", "r²SCAN+rVV10 single point, 2 runs (8 atoms, 78 k-points, spin-polarised, cell with vacuum): 2.6 to 3.7 min each on 16 vCPUs (AMD EPYC).", "r²SCAN+rVV10 relaxation in a fixed cell (8 atoms, 78 k-points, cell with vacuum, 5 steps): 2.2 min on 16 vCPUs (AMD EPYC).", "r²SCAN+rVV10 single point with band energies (8 atoms, 78 k-points, bands at 84 k-points, cell with vacuum): 62 s on 16 vCPUs (AMD EPYC).", "Together these used 4.8 vCPU-hours."]}}